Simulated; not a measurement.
{"formula": "NbO2", "space_group": "P2_1/c", "property": "Seebeck coefficient against doping and temperature", "of": {"carriers": "electrons"}, "method": {"name": "Boltzmann equation at a constant relaxation time, on HSE06's bands with spin–orbit coupling, as our own script fitted them to its levels and r²SCAN's", "program": "The DFT code and BoltzTraP2 26.3.1", "known_error": "In our tests on 16 doped crystals with gaps under 1 eV in r²SCAN, it missed 66 measured coefficients by 20 μV/K in the median, and nine in ten by under 70."}, "notes": ["BoltzTraP2 interpolated the bands from 343 k-points that symmetry leaves distinct, and misses further points near the edges by about 1 meV.", "Each mass is that of one parabolic band with as many electrons and the same conductivity or Seebeck coefficient. Those are of the electrons alone, and count the undoped crystal's own among them.", "The values without an axis are for grains of all orientations side by side. In so low a symmetry the axes are the conductivity's principal ones, which are found anew at each doping and temperature.", "While one sign of carrier conducts, the coefficient depends on how the relaxation time changes with energy, and not on its length. The second set of values has scattering in proportion to the density of states, which in doped crystals missed measurements by more, nearly always falling short, and sometimes had the wrong sign.", "The highest power factor is sought among the dopings of 10¹⁷ to 10²¹ per cm³ that give the coefficient the carriers' own sign, and leave the Fermi level within 0.5 eV of the gap.", "Doping only moves the Fermi level in the static crystal's bands, which is crude at 10²¹ per cm³. Phonon drag and polarons are left out, and whether the crystal can be so doped or so heated isn't calculated."], "caution": "Some of these results are doubtful; see the notes after them.", "structure": {"cell": {"a": 5.663, "b": 5.284, "c": 9.724, "beta": 93.97}, "sites": [["Nb", "4e", 0.1252, 0.0908, 0.3745], ["Nb", "4e", 0.3751, 0.6614, 0.3697], ["O", "4e", 0.1078, 0.0347, 0.7721], ["O", "4e", 0.1537, 0.694, 0.0101], ["O", "4e", 0.3604, 0.1974, 0.9884], ["O", "4e", 0.4168, 0.5184, 0.7669]], "relaxed_in": "r²SCAN", "starting_structure": "a guess, made by putting other elements into another crystal's structure, and relaxing or resizing it with learned potentials"}, "values": {"net_doping_per_cm3": [1e+18, 1e+19, 1e+20, 1e+21], "seebeck_coefficient_microvolt_per_K": {"300 K": [-675, -477, -278, -80], "600 K": [-722, -526, -327, -126], "900 K": [-455, -531, -355, -156]}, "seebeck_coefficient_with_scattering_by_density_of_states_microvolt_per_K": {"300 K": [-667, -469, -274, -76], "600 K": [-712, -515, -316, -108], "900 K": [-536, -522, -336, -131]}, "seebeck_coefficient_by_axis_microvolt_per_K": {"best conducting": {"300 K": [-677, -478, -279, -75], "600 K": [-717, -521, -321, -117], "900 K": [-425, -523, -347, -147]}, "second": {"300 K": [-682, -484, -286, -90], "600 K": [-732, -536, -338, -136], "900 K": [-478, -538, -364, -163]}, "third": {"300 K": [-655, -457, -260, -76], "600 K": [-721, -524, -326, -136], "900 K": [-532, -548, -366, -173]}}, "conductivity_over_relaxation_time_1e18_per_ohm_m_s": {"300 K": [0.017, 0.17, 1.7, 18], "600 K": [0.017, 0.17, 1.7, 16], "900 K": [0.052, 0.16, 1.5, 14]}, "conductivity_over_relaxation_time_by_axis_1e18_per_ohm_m_s": {"best conducting": {"300 K": [0.03, 0.3, 3.0, 31], "600 K": [0.029, 0.29, 2.9, 27], "900 K": [0.088, 0.27, 2.5, 23]}, "second": {"300 K": [0.014, 0.14, 1.4, 15], "600 K": [0.015, 0.15, 1.5, 15], "900 K": [0.048, 0.15, 1.4, 13]}, "third": {"300 K": [0.0075, 0.075, 0.73, 6.5], "600 K": [0.0067, 0.067, 0.66, 6.2], "900 K": [0.02, 0.066, 0.61, 5.8]}}, "undoped_seebeck_coefficient_microvolt_per_K": {"600 K": -493, "900 K": -390}, "undoped_seebeck_coefficient_with_scattering_by_density_of_states_microvolt_per_K": {"600 K": -687, "900 K": -506}, "undoped_seebeck_coefficient_by_axis_microvolt_per_K": {"best conducting": {"600 K": -467, "900 K": -342}, "second": {"600 K": -505, "900 K": -436}, "third": {"600 K": -576, "900 K": -489}}, "undoped_conductivity_over_relaxation_time_1e18_per_ohm_m_s": {"600 K": 0.0012, "900 K": 0.045}, "undoped_conductivity_over_relaxation_time_by_axis_1e18_per_ohm_m_s": {"best conducting": {"600 K": 0.0021, "900 K": 0.077}, "second": {"600 K": 0.0011, "900 K": 0.042}, "third": {"600 K": 0.00047, "900 K": 0.017}}, "undoped_carriers_of_each_sign_per_cm3": {"600 K": 5.6e+16, "900 K": 2.4e+18}, "fermi_level_above_the_conduction_band_bottom_eV": {"300 K": [-0.14, -0.08, -0.02, 0.08], "600 K": [-0.33, -0.21, -0.09, 0.07], "900 K": [-0.45, -0.35, -0.17, 0.04]}, "conductivity_mass_in_electron_masses": {"300 K": [1.7, 1.7, 1.6, 1.6], "600 K": [1.7, 1.7, 1.7, 1.8], "900 K": [1.9, 1.9, 1.9, 2.0]}, "seebeck_mass_in_electron_masses": {"300 K": [4.1, 4.1, 4.0, 2.8], "600 K": [3.0, 3.0, 2.9, 2.4], "900 K": [2.5, 2.5, 2.4, 2.1]}, "highest_power_factor_over_relaxation_time_1e10_W_per_m_K2_s": {"300 K": 18, "600 K": 28, "900 K": 35}, "doping_at_that_power_factor_per_cm3": {"300 K": 4e+20, "600 K": 5e+20, "900 K": 7e+20}, "seebeck_coefficient_at_that_power_factor_microvolt_per_K": {"300 K": -169, "600 K": -182, "900 K": -185}, "gap_of_these_bands_eV": 0.99}, "ground_state": {"method": "r²SCAN", "program": "dft", "energy_above_hull_meV_per_atom": 38, "magnetic_order": "none"}, "notes_on_the_results": {"notes": ["The bands are r²SCAN's, corrected by a fit to HSE06's own levels at 62 k-points. Near the edges the fit misses a point that is left out of it by about 17 meV, on average.", "The bands have a gap of 0.99 eV, against a gap of 0.37 eV in r²SCAN with spin–orbit coupling. HSE06 was made self-consistent on a thin k-mesh, which can widen a narrow gap by about 0.05 eV.", "Within 0.3 eV of their bottom, the conduction bands have minima at a point near k = (0.06, 0.26, −0.11) (2 valleys). Here k is in the reciprocal axes of the conventional cell. Near the valence band's top the fit misses one of HSE06's own levels by 28 meV. Valleys with a barrier of under 15 meV between them count as one.", "The undoped crystal's own electrons and holes change the coefficient by 10 μV/K or more up to 10¹⁹ per cm³ at 900 K, and the second set's often at heavier doping and lower temperature too. Those values hang on the gap, and on giving electrons and holes the same relaxation time.", "The undoped values hang on the gap, and the coefficient above all on the assumption that electrons and holes have the same relaxation time. At 600 K they hold only for a perfect crystal, since a real one's defects can outnumber so few carriers. At 300 K the gap is too wide for the sums to give them.", "The remaining notes are on the crystal's structure and ground state.", "The crystal lies 38 meV per atom above another structure of this formula, one from the Materials Project in space group I4_1/a.", "In r²SCAN, a gap as narrow as this crystal's is often half the real one, or less."]}, "run_times": {"this_property": ["r²SCAN+SOC single point with band energies, 10 runs (24 atoms, 60 k-points): from 23 s (bands at 8 k-points) to 51 s (bands at 63 k-points) on 16 vCPUs (AMD EPYC), summing to 6.1 min.", "Gaussian-process model of a hybrid's correction to the bands, 5 runs: 2 to 3 s each on 4 vCPUs (AMD EPYC), summing to 14 s.", "HSE06+SOC single point with band energies, 8 runs (24 atoms, 18 k-points, light settings): from 76 s (bands at 6 k-points) to 1.7 min (bands at 9 k-points) on 32 vCPUs (AMD EPYC), summing to 12 min.", "BoltzTraP2, band interpolation and Boltzmann transport (24 atoms, 11 bands, 343 irreducible k-points): 23 s on 4 vCPUs (AMD EPYC).", "BoltzTraP2, band interpolation and search for valleys (24 atoms, 11 bands, 343 irreducible k-points): 14 s on 4 vCPUs (AMD EPYC).", "Together these used 7.9 vCPU-hours."]}}